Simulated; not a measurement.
{"formula": "CuP2TeO8", "space_group": "P2_1/m", "property": "electric field gradients and quadrupole couplings", "method": {"name": "r²SCAN+U (U = 3 eV on Cu)", "program": "dft", "known_error": "In our tests on 74 crystals, none a known magnet or with a U, 83 quadrupole couplings lay typically 10% from the measured ones, but small ones can be far off, and in four salts with nearly degenerate d orbitals Fe's Mössbauer splittings were mostly 1.6 to 3 times too large."}, "notes": ["The gradients are for atoms at rest. Vzz is the tensor's principal value of largest size. A coupling is the size of eQVzz/h, for the isotope's tabulated quadrupole moment Q (Stone, IAEA, INDC(NDS)-0833, 2021). A site's number counts its element's sites in the structure's order.", "Spin–orbit coupling is left out, which can move the gradients at and beside Te. In our tests it moved some heavy elements' by next to nothing, and Bi's in Bi₂Se₃ by over half.", "The gradients are those of the magnetic state, whose order, uneven filling of the orbitals or slight distortion can give a site a gradient or an asymmetry that the structure's symmetry forbids. Where it makes a site's atoms differ, the largest is given. An NQR line leaves out the hyperfine field of that order, which would split it.", "The remaining notes are on the crystal's structure and ground state.", "In our tests on ten oxides and oxychlorides of divalent Cu, the gap in r²SCAN with a U missed measured ones by 0.4 eV on average, and was from 1.0 too narrow to 0.4 too wide.", "r²SCAN+U can choose the wrong magnetic order, or give one to a crystal that really has none."], "caution": "Some of these results are doubtful; see the notes after them.", "structure": {"cell": {"a": 4.942, "b": 6.392, "c": 9.805, "beta": 102.4}, "sites": [["Cu", "2e", 0.2133, 0.25, 0.1966], ["P", "2e", 0.7402, 0.25, 0.4022], ["P", "2e", 0.8562, 0.25, 0.884], ["Te", "2e", 0.2651, 0.25, 0.6702], ["O", "2e", 0.1552, 0.25, 0.8441], ["O", "2e", 0.4283, 0.25, 0.3869], ["O", "2e", 0.8658, 0.25, 0.5616], ["O", "2e", 0.9181, 0.25, 0.0407], ["O", "4f", 0.3094, 0.5586, 0.1826], ["O", "4f", 0.1517, 0.5631, 0.6689]], "relaxed_in": "r²SCAN+U (U = 3 eV on Cu)", "starting_structure": "a calculated one from the Materials Project"}, "values": {"sites": {"Cu": {"Vzz_1e21_V_per_m2": -15.4, "asymmetry": 0.36, "Vzz_axis": "at 80° to its shortest bond (to O)", "isotope": "63Cu", "quadrupole_coupling_size_MHz": 81.9, "highest_NQR_line_MHz": 41.8}, "P1": {"Vzz_1e21_V_per_m2": -2.01, "asymmetry": 0.98}, "P2": {"Vzz_1e21_V_per_m2": 5.31, "asymmetry": 0.42}, "Te": {"Vzz_1e21_V_per_m2": -41.5, "asymmetry": 0.24}, "O1": {"Vzz_1e21_V_per_m2": 14.8, "asymmetry": 0.57, "isotope": "17O", "quadrupole_coupling_size_MHz": 9.17, "highest_NQR_line_MHz": 2.61}, "O2": {"Vzz_1e21_V_per_m2": 7.91, "asymmetry": 0.9, "isotope": "17O", "quadrupole_coupling_size_MHz": 4.89, "highest_NQR_line_MHz": 1.32}, "O3": {"Vzz_1e21_V_per_m2": 12.3, "asymmetry": 0.7, "isotope": "17O", "quadrupole_coupling_size_MHz": 7.6, "highest_NQR_line_MHz": 2.11}, "O4": {"Vzz_1e21_V_per_m2": 10.4, "asymmetry": 0.43, "isotope": "17O", "quadrupole_coupling_size_MHz": 6.41, "highest_NQR_line_MHz": 1.86}, "O5": {"Vzz_1e21_V_per_m2": 8.86, "asymmetry": 0.86, "isotope": "17O", "quadrupole_coupling_size_MHz": 5.49, "highest_NQR_line_MHz": 1.48}, "O6": {"Vzz_1e21_V_per_m2": 10.2, "asymmetry": 0.65, "isotope": "17O", "quadrupole_coupling_size_MHz": 6.34, "highest_NQR_line_MHz": 1.78}}}, "ground_state": {"method": "r²SCAN+U", "program": "dft", "energy_above_hull_meV_per_atom": 24, "magnetic_order": "antiferromagnetic"}, "notes_on_the_results": {"notes": ["By Löwdin's projections, Cu's d orbitals hold 9.21 electrons, and dxy + dx²−y² − (dxz + dyz)/2 − dz² is −0.69, with z along the axis of Vzz. These counts move charge from anions to cations, so they compare only between sites with like neighbours, and to about 0.03 electron. A positive imbalance makes Vzz more positive, but uneven p orbitals, which aren't counted, often outweigh it.", "Where the asymmetry is near 1, Vzz's sign and axis say little.", "The remaining notes are on the crystal's structure and ground state.", "The crystal's relaxation moved far from the starting structure.", "The electrons with a U may settle in several states, and this is the lowest that a search found in this cell."]}, "run_times": {"this_property": ["r²SCAN+U single point with electric field gradients (48 atoms, 72 k-points, spin-polarised): 83 s on 16 vCPUs (AMD EPYC).", "r²SCAN+U single point (48 atoms, 72 k-points, spin-polarised): 99 s on 16 vCPUs (AMD EPYC).", "Together these used 49 vCPU-minutes."]}}